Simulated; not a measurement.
{"formula": "KPb2Cl5", "space_group": "P2_1/c", "property": "the elastic constants, and the bulk, shear and Young's moduli", "method": {"name": "small strains, starting from the crystal as relaxed in rVV10", "program": "VASP 6.6.1", "run_in": "rVV10", "as_run": ["VASP strained the relaxed crystal, in rVV10."], "in_general": "The cell is strained slightly along each independent direction, its atoms are relaxed, and the elastic constants are read from the stresses, in the ground state's own method and magnetic order. The moduli are Hill's means for a dense polycrystal at 0 K. They say how a perfect crystal gives at first, and nothing of when it yields or breaks. Our DFT code, VASP or ABINIT gives the forces and stresses, and our own scripts fit the constants to them. Outside our DFT code they also relax the atoms, and they correct VASP's stress for its cutoff."}, "notes": ["VASP strained the relaxed crystal, in rVV10."], "values": {"bulk_modulus_in_GPa": 29, "shear_modulus_in_GPa": 12, "Young's_modulus_in_GPa": 32}, "structure": {"cell": {"a": 8.859, "b": 7.935, "c": 12.573, "beta": 89.97}, "sites": [["K", "4e", 0.0082, 0.0489, 0.3295], ["Pb", "4e", 0.2444, 0.5678, 0.4933], ["Pb", "4e", 0.5044, 0.0175, 0.3246], ["Cl", "4e", 0.0419, 0.1788, 0.0882], ["Cl", "4e", 0.2622, 0.69, 0.7212], ["Cl", "4e", 0.2706, 0.1605, 0.812], ["Cl", "4e", 0.2726, 0.538, 0.9987], ["Cl", "4e", 0.458, 0.167, 0.0985]], "relaxed_in": "rVV10", "starting_structure": "a measured one from the Crystallography Open Database"}, "notes_on_the_results": {"notes": ["Elastic constants in GPa (atoms relaxed under strains of about 1%, x along a and y in the plane of a and b): C₁₁ = 46.9, C₁₂ = 23.9, C₁₃ = 23.6, C₂₂ = 42.3, C₂₃ = 18.9, C₃₃ = 39.5, C₄₄ = 12.7, C₅₅ = 12.6, C₆₆ = 15.9, C₁₅ = 0.6, C₂₅ = −0.1, C₃₅ = −0.1, C₄₆ = −0.1.", "A polycrystal, by Hill's mean: bulk modulus 28.8 GPa, shear modulus 12.2 GPa, Young's modulus 32.1 GPa, Poisson's ratio 0.31."]}, "run_times": {"this_calculation": ["The learned potential PET-OMat, finite-difference Hessian to precondition DFT's relaxation, 9 runs (32 atoms): 13 to 18 s each on 4 vCPUs (AMD EPYC), summing to 2.3 min.", "VASP, rVV10 relaxation in a fixed cell for the elastic constants, 9 runs (32 atoms, 24 k-points): from 11 min (3 steps) to 39 min (7 steps) on 32 vCPUs, summing to 3.5 h.", "Together these used 111 vCPU-hours."]}}